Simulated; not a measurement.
{"formula": "AgAlSe2", "space_group": "I-42d", "property": "barrier to an ion's migration", "of": {"ion": "Ag", "charge": 1, "mechanism": "vacancy", "path": "the easiest"}, "method": {"name": "r²SCAN in a supercell, on paths from nudged elastic bands in the learned potential PET-MAD", "program": "The DFT code, with UPET 0.3.1 and ASE 3.30 for the paths", "known_error": "For vacancies of singly charged cations in eleven crystals in our tests, plain r²SCAN missed measured barriers by 0.1 eV on average, and at worst by 0.3 eV."}, "notes": ["The barrier is the least energy, above the lowest form of one isolated vacancy, at which the hops that were found join into an endless path. The energy to make the vacancy, its binding to other defects, and zero-point motion are left out.", "The supercell has 64 atoms and repeats every 12.0 Å, with the crystal's lattice held. The vacancy is made by removing Ag⁺, against a uniform background charge, so no polaron goes with it.", "The potential's own values, the neighbours at the saddle and the size corrections come from structures that the learned potential PET-MAD relaxed and DFT didn't. The potential was trained on r²SCAN, and has no notion of charge.", "Each energy has its own size correction, for the strain between the defect and its periodic copies, which the potential finds in a cell of 320 atoms.", "The search follows a limited number of forms and hops, and can miss a lower path.", "Fixed settings of the search for hops, unless a run says otherwise: BFGS relaxes the defect's forms to 0.015 eV/Å or for 150 steps, whichever comes first. A band starts with 5 to 9 images between its ends, and has springs of 1 eV/Å² and the improved tangent. FIRE moves it to 0.3 eV/Å or for 25 steps, and then, with its top image climbing and looser limits for the others, to 0.04 eV/Å or for 80 steps. A band that passes a resting place is split there. A top image that hasn't settled is then moved on its own, by BFGS. A hop is given up if its ends relax to other places, if over 0.12 eV/Å is left on its top image, or if an atom jumps over 2.2 Å between images. In a larger cell BFGS relaxes each form and saddle to 0.01 eV/Å or for 110 steps, with a saddle kept from moving along its band. Any band still running 120 minutes into the search is stopped, and so is any relaxation at 180 minutes.", "Fixed settings of DFT's correction of a hop: it takes up to 10 quasi-Newton steps, which start from the potential's force constants and move no atom over 0.2 Å. They end once the next is predicted to change the energy by under 0.02 eV, or 0.06 after the last that is allowed, and that change is added. A saddle whose first forces reach 0.15 eV/Å (rms) is also tested by a step off it, if any step is left.", "The remaining notes are on the crystal's structure and ground state.", "r²SCAN puts Cu's and Ag's filled d levels too high, so such a compound's gap is typically 0.6 to 1.1 eV too narrow, and can close."], "caution": "Some of these results are doubtful; see the notes after them.", "values": {"barrier_eV": 0.37, "path_crosses_the_crystal": "in all three directions", "hops_calculated_in_DFT": [{"between": "two Ag sites", "length_Å": 4.06, "direction": "along ⟨201⟩", "saddle_above_the_lowest_form_eV": 0.37}], "neighbours_of_the_moving_ion": {"at_the_limiting_saddle": "3 Se at 2.58 to 2.74 Å, 2 more Se at 3.09 Å and 2 Al at 3.17 Å", "nearest_other_atom_there": "Se at 3.72 Å", "nearest_Se_there_had_they_not_moved": "2.37 to 2.89 Å", "nearest_Se_when_it_is_on_its_lattice_site": "4 at 2.66 Å"}, "size_correction_in_the_barrier_eV": -0.01, "by_the_learned_potential_alone": {"barrier_eV": 0.41, "energies_along_the_limiting_hop_without_size_correction_eV": [0.0, 0.11, 0.27, 0.38, 0.43, 0.37, 0.27, 0.11, 0.0], "limiting_hop_bows_by_Å": 0.7}}, "structure": {"cell": {"a": 6, "c": 10.939}, "sites": [["Ag", "4a", 0, 0, 0], ["Al", "4b", 0, 0, 0.5], ["Se", "8d", 0.2876, 0.25, 0.125]], "relaxed_in": "r²SCAN", "starting_structure": "a measured one from the Crystallography Open Database"}, "ground_state": {"method": "r²SCAN", "program": "dft", "energy_above_hull_meV_per_atom": 0, "magnetic_order": "none"}, "notes_on_the_results": {"notes": ["For the vacancy and the saddle, DFT's energy is that of a structure which the potential relaxed and DFT didn't, since DFT's forces on it were already small.", "On the potential's vacancy and saddle, r²SCAN found forces of 0.03 eV/Å (rms), so small that the energy to be gained by relaxing was only estimated.", "In the supercell the potential has 0.43 eV for the saddle that limits its own easiest path, and on the same structures, with no atom moved, a second potential, PET-OMat, has 0.39 eV."]}, "run_times": {"this_property": ["The learned potential PET-MAD, relaxations and nudged elastic bands for a vacancy's hops (63 atoms, at least 1 path, minima and saddles relaxed again with 319 atoms): 50 s on 16 vCPUs (Intel Xeon).", "The learned potential PET-MAD, finite-difference Hessian to precondition DFT's steps, 2 runs (63 atoms): 44 to 45 s each on 4 vCPUs (AMD EPYC).", "r²SCAN single point, 2 runs (63 atoms, 1 k-point, charged cell): 23 to 24 s each on 4 vCPUs (AMD EPYC).", "Together these used 22 vCPU-minutes."]}}